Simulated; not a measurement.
{"formula": "EuPt4Ag", "space_group": "F-43m", "property": "orbital make-up of the electronic states", "method": {"name": "r²SCAN, with Löwdin's projections of the states", "program": "our DFT code", "known_error": "In our tests on 61 crystals, our DFT code and VASP agreed within 0.05 eV on a centre and 1 point on a share nine times in ten, but another choice of orbitals often changes a share by 10 to 60% of itself, and typically moves a centre by 0.1 eV, or by 0.3 for an early metal's d and 0.7 for a metal's p."}, "notes": ["Our DFT code projects the states on free atoms' orbitals, made orthogonal by Löwdin's method, and our own script averages over energy, so counts and shares are approximate.", "A shell's centre is the mean energy of the middle 80% of its filled states, over all its element's atoms, and its marks are the means around their 10% and 90% points. Its count includes its share of the bonds, so a formally empty shell has one too.", "Energies are from the Fermi level, and states are counted down to −12 eV, or −17 for Eu 5d. A shell may have gaps between its marks, so its centre is a mean and needn't be a level. Weight in a distant band can pull a mark far out, and the centre too.", "Densities of states are of both spins, and are converged to about 5%, except beside narrow peaks and in dips. Those at the Fermi level are averaged over about 0.1 eV, so beside a steep edge they take in its tail.", "The rest of the states lies in shells that aren't named, such as most elements' outer s, or in no orbital, as between the atoms. Most metals' empty p shells aren't projected on, so their neighbours' counts and shares take in part of that weight.", "The d shell of Eu is wide enough to take in part of the neighbours' states, so its weight in the filled states and at the Fermi level can be too high.", "These states are calculated without spin–orbit coupling, which would split Eu 4f and Pt 5d.", "The remaining notes are on the crystal's structure and ground state.", "r²SCAN puts Eu's filled 4f levels too high, which narrows the gap of a compound of divalent Eu or closes it, and its volume can be 5% too small. It also binds trivalent Eu too weakly, by about 0.6 eV for each Eu atom beyond its usual error, in our test against measurement.", "r²SCAN can choose the wrong magnetic order in a metal."], "caution": "The crystal's structure or ground state is in some doubt; see the notes after the results.", "values": {"filled_shells": {"Eu 5d": {"electrons_per_atom": 2.0, "centre_eV": -3.38, "lower_mark_eV": -6.0, "upper_mark_eV": -0.8}, "Eu 4f": {"electrons_per_atom": 6.7, "centre_eV": -0.26, "lower_mark_eV": -0.6, "upper_mark_eV": -0.1}, "Pt 5d": {"electrons_per_atom": 8.9, "centre_eV": -3.19, "lower_mark_eV": -5.5, "upper_mark_eV": -1.2}, "Ag 4d": {"electrons_per_atom": 9.9, "centre_eV": -4.25, "lower_mark_eV": -5.2, "upper_mark_eV": -2.6}}, "states_at_the_fermi_level_per_eV_per_atom": 0.94, "mean_states_per_eV_per_atom_in_ranges_from_the_fermi_level": {"−1.5 to 0 eV": 1.51, "−0.3 to 0 eV": 2.94, "0 to 0.3 eV": 0.88, "0 to 1.5 eV": 0.4}, "shares_at_the_fermi_level_percent": {"Pt 5d": 43, "Eu 4f": 36, "Eu 5d": 8, "the rest": 13}, "states_at_the_fermi_level_per_eV_per_atom_of_its_element": {"Eu 5d": 0.47, "Eu 4f": 2.02, "Pt 5d": 0.6, "Ag 4d": 0.024}}, "structure": {"cell": {"a": 7.585}, "sites": [["Eu", "4a", 0, 0, 0], ["Pt", "16e", 0.6247, 0.6247, 0.6247], ["Ag", "4c", 0.25, 0.25, 0.25]], "relaxed_in": "r²SCAN", "starting_structure": "a calculated one from the Alexandria database"}, "ground_state": {"method": "r²SCAN", "program": "our DFT code", "energy_above_hull_meV_per_atom": 0, "magnetic_order": "ferromagnetic", "kind_of_order_is_decided_in_this_method": false}, "notes_on_the_results": {"notes": ["Within 1.5 eV of the Fermi level the density of states, per eV and atom and averaged over about 0.1 eV, is highest (4.00) at −0.20 eV. It stays above half of that from −0.42 to −0.08 eV. Within 1.5 eV of the Fermi level it is lowest (0.18) at +1.20 eV.", "The remaining notes are on the crystal's structure and ground state.", "The magnetic order is undecided, since the lowest states are too close to rank with confidence."]}, "run_times": {"this_property": ["Our DFT code, r²SCAN single point with density of states (6 atoms, 8×8×8 k-mesh, 15×15×15 k-mesh for the density of states, spin-polarised): 2.6 min on 4 vCPUs (Intel Xeon)."]}}